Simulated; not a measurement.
{"formula": "MgZn2Cr3O8", "space_group": "R-3m", "property": "Bader charges", "method": {"name": "r²SCAN+U (U = 1 eV on Cr), with Bader's analysis of the density", "program": "our DFT code", "known_error": "In our tests on over 100 crystals, our DFT code's and VASP's mean charges of an element differed by 0.01 e in the median, and by about 0.3 e at most, in perchlorates, where our DFT code's match a calculation with all the electrons."}, "notes": ["Sites are numbered by element in the order of the structure's list, and are given only where an element's atoms differ by 0.05 e or more.", "A Bader charge is not an oxidation state: in a salt it's usually smaller, and in an alloy it also counts how the atoms share the space.", "Our own script averages the atoms' charges, and gives any maximum of the density on a bond between two like atoms of a non-metal or metalloid to those atoms.", "Electrons between the atoms, as in an electride, count as an atom's unless the density has a maximum there.", "The remaining notes are on the crystal's structure and ground state.", "r²SCAN+U can choose the wrong magnetic order, or give one to a crystal that really has none."], "caution": "The crystal's structure or ground state is in some doubt; see the notes after the results.", "structure": {"cell": {"a": 5.89, "c": 14.355}, "sites": [["Mg", "3a", 0, 0, 0], ["Zn", "6c", 0, 0, 0.3793], ["Cr", "9d", 0.5, 0, 0.5], ["O", "6c", 0, 0, 0.2403], ["O", "18h", 0.1531, 0.8469, 0.0922]], "relaxed_in": "r²SCAN+U (U = 1 eV on Cr)", "starting_structure": "a guess, made by putting other elements into another crystal's structure, and relaxing or resizing it with learned potentials"}, "values": {"mean_charges_e": {"Mg": 1.75, "Zn": 1.35, "Cr": 1.93, "O": -1.28}, "charges_of_unlike_sites_e": {"O1": -1.24, "O2": -1.29}, "mean_basin_volumes_Å3": {"Mg": 4.4, "Zn": 10.6, "Cr": 7.3, "O": 12.0}}, "ground_state": {"method": "r²SCAN+U", "program": "our DFT code", "energy_above_hull_meV_per_atom": 9, "magnetic_order": "ferromagnetic"}, "notes_on_the_results": {"notes": ["The remaining notes are on the crystal's structure and ground state.", "The crystal comes out as a metal with its U, which suits insulators: a U favours moments, and an order of charges or orbitals that would open a gap can be missed."]}, "run_times": {"this_property": ["Our DFT code, r²SCAN+U single point with Bader charges (14 atoms, 784 k-points, spin-polarised): 26 s on 16 vCPUs (AMD EPYC)."]}}